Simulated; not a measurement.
{"formula": "PbBAsO5", "space_group": "P3_1", "property": "band gap", "method": {"name": "HSE06, without phonons or spin–orbit coupling, but for the values that name the coupling", "program": "dft", "known_error": "In our tests on 56 compounds of Tl, Pb or Bi, HSE06 without spin–orbit coupling missed the measured gap by 0.5 eV on average, and was usually too wide."}, "notes": ["HSE06's band edges were sought on its k-mesh, at points where the ground state's bands lie at or near their edges, and where its own levels pointed to a narrower gap. So a place that symmetry doesn't fix is usually taken from those bands, and is only rough.", "The change that spin–orbit coupling makes to the gap is from HSE06 made self-consistent with it.", "In our tests on 16 gaps under 4 eV, HSE06 with the coupling was 0.2 eV narrower than measured on average, and it can be 1 eV narrower in an ionic crystal.", "Coordinates of k are in the reciprocal axes of the conventional cell."], "values": {"band_gap_eV": 5.27, "gap_type": "indirect", "valence_top_at": "near k = (0.33, 0.33, 0.04)", "conduction_bottom_at": "L", "least_direct_gap_eV": 5.48, "least_direct_gap_at": "near k = (0.47, 0.01, 0.43)", "band_gap_with_spin_orbit_eV": 4.92, "least_direct_gap_with_spin_orbit_eV": 5.12}, "structure": {"cell": {"a": 7.157, "c": 6.932}, "sites": [["Pb", "3a", 0.0029, 0.3994, 0], ["B", "3a", 0.1064, 0.0932, 0.3545], ["As", "3a", 0.0042, 0.4066, 0.4994], ["O", "3a", 0.0533, 0.0079, 0.548], ["O", "3a", 0.1321, 0.3174, 0.3435], ["O", "3a", 0.1634, 0.5879, 0.6609], ["O", "3a", 0.337, 0.1538, 0.3082], ["O", "3a", 0.5326, 0.3954, 0.6831]], "relaxed_in": "r²SCAN", "starting_structure": "a calculated one from the Materials Project"}, "ground_state": {"method": "r²SCAN", "program": "dft", "energy_above_hull_meV_per_atom": 3, "band_gap_eV": 4.29, "band_gap_with_spin_orbit_eV": 3.98, "magnetic_order": "none"}, "run_times": {"this_property": ["HSE06 single point with band energies, 2 runs (24 atoms, 18 k-points): 43 s (bands at 4 k-points) and 50 s (bands at 5 k-points) on 16 vCPUs (AMD EPYC).", "HSE06+SOC single point with band energies (24 atoms, 18 k-points, bands at 5 k-points): 2.3 min on 32 vCPUs (AMD EPYC).", "Together these used 99 vCPU-minutes."]}}